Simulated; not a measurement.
{"formula": "Nb9WO25", "space_group": "C2", "property": "surface energy and work function", "of": {"face": "(0 0 1)", "terminations": ["O, with NbO at 0.79 Å and O at 1.37 Å beneath it as cut", "O, with O at 1.43 Å beneath it as cut"]}, "method": {"name": "r²SCAN+U (U = 3 eV on W) on a slab", "program": "dft", "known_error": "In our r²SCAN tests on four faces of Fe and Ni, work functions were 0.25 to 1.0 eV too low, and Fe's mean surface energy matched measurement; other magnets' are untested. No slab in those tests had a U."}, "notes": ["The slab was started in the crystal's magnetic order, and no other was tried at the face.", "The surface stress is rough: in our test on one face of a metal, it went from 0.8 to 1.9 N/m with the mesh and the thickness.", "The cut isn't flat, but goes round some atoms.", "The cut breaks 9.3 Nb–O (2.01 to 2.16 Å) bonds per nm², for the two new faces together.", "The slab's two sides differ, so its energy and stress are their means, and any pair of numbers is in the order of the terminations.", "With a U, the d or f electrons at a face may have several states, and no other was sought.", "The slab is bare and stoichiometric. A learned potential (PET-OMat) chose its cut and starting positions, from which r²SCAN+U relaxed it, with its middle held. A reconstruction may have been missed, and no other thickness was tried.", "The values leave out spin–orbit coupling.", "The remaining notes are on the crystal's structure and ground state.", "r²SCAN+U can choose the wrong magnetic order, or give one to a crystal that really has none."], "caution": "The crystal's structure or ground state is in some doubt; see the notes after the results.", "structure": {"cell": {"a": 22.495, "b": 3.821, "c": 15.907, "beta": 135}, "sites": [["Nb", "2a", 0, 0, 0], ["Nb", "4c", 0.0968, 0.9741, 0.3178], ["Nb", "4c", 0.1243, 0.9631, 0.8076], ["Nb", "4c", 0.1833, 0.4779, 0.559], ["Nb", "4c", 0.2209, 0.9673, 0.1242], ["W", "2b", 0, 0.2204, 0.5], ["O", "2a", 0, 0.4793, 0], ["O", "4c", 0.0157, 0.97, 0.7371], ["O", "4c", 0.0498, 0.9763, 0.1672], ["O", "4c", 0.0573, 0.4738, 0.4832], ["O", "4c", 0.0741, 0.9672, 0.6314], ["O", "4c", 0.1111, 0.4737, 0.3633], ["O", "4c", 0.1173, 0.9721, 0.0675], ["O", "4c", 0.1486, 0.4666, 0.8076], ["O", "4c", 0.159, 0.9744, 0.5104], ["O", "4c", 0.1769, 0.9675, 0.9639], ["O", "4c", 0.213, 0.973, 0.3899], ["O", "4c", 0.2214, 0.4705, 0.7057], ["O", "4c", 0.2479, 0.9675, 0.859]], "relaxed_in": "r²SCAN+U (U = 3 eV on W)", "starting_structure": "a guess, made by putting other elements into another crystal's structure, and relaxing or resizing it with learned potentials", "slab": {"atoms": 35, "thickness_A": 11.2, "surface_cell": {"a": 3.82, "b": 11.41, "gamma": 99.6}}}, "values": {"mean_surface_energy_J_per_m2": 1.16, "work_function_eV": [4.45, 8.73], "mean_tensile_surface_stress_averaged_over_directions_N_per_m": 0.6, "outer_atoms_move_out_from_slab_middle_A": [{"O": 0.32}, {"O": -0.08}]}, "ground_state": {"method": "r²SCAN+U", "program": "dft", "energy_above_hull_meV_per_atom": 0, "magnetic_order": "ferromagnetic", "kind_of_order_is_decided_in_this_method": false}, "notes_on_the_results": {"notes": ["Another cut of this face gives 1.11 J/m², as the mean of its two sides.", "The remaining notes are on the crystal's structure and ground state.", "The lowest calculated mixture of competing phases rests on the fitted energy of W, with which that metal's compounds are usually off by 0.1 eV for each of its atoms, and seldom by over 0.3. Alloys and other metal-rich compounds of W are left out in r²SCAN+U, and one of them might lower the mixture.", "The ground state's Fermi level lies about 0.2 eV above a gap of about 2.7 eV, with 1 electron between them for every 35 atoms. A functional without exact exchange, or a high symmetry, can spread out a carrier that the real crystal traps.", "The crystal comes out as a metal with its U, which suits insulators: a U favours moments, and an order of charges or orbitals that would open a gap can be missed."]}, "run_times": {"this_property": ["The learned potential PET-OMat, first guess at the structure, which DFT may not use (35 atoms): 12 s on 4 vCPUs (AMD EPYC).", "The learned potential PET-OMat, screening and relaxations of candidate slabs, 5 runs: from 2.3 min (at most 96 atoms, 1 face) to 10 min (at most 174 atoms, 9 faces) on 16 vCPUs, summing to 29 min.", "r²SCAN+U relaxation in a fixed cell, 6 runs (spin-polarised, cell with vacuum): from 3.5 min (35 atoms, 40 k-points, 8 steps) to 6.6 min (70 atoms, 30 k-points, 9 steps) on 16 vCPUs (AMD EPYC), summing to 31 min.", "r²SCAN+U single point, 9 runs (spin-polarised): from 3.4 min (35 atoms, 75 k-points, cell with vacuum) to 8.7 min (35 atoms, 450 k-points) on 16 vCPUs (AMD EPYC), summing to 53 min.", "Together these used 30 vCPU-hours.", "These runs were for 6 cuts of its faces together."]}}